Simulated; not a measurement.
{"material": "amorphous SiO₂/largely crystalline HfO₂ with an oxide layer of 75% Ge and 25% Be", "family": "dipole layers between amorphous silica and largely crystalline hafnia", "design": {"dopant": "Ge", "codopant": "Be", "share": 25}, "added_cations_1e14_per_cm2": {"Be": 1.81, "Ge": 5.44}, "method": "Learned potentials made this structure. NEP89 quenched the two films, and PET-MAD relaxed them, and then, with every mass set to 25 u, melted the middle of the stack at 5000 K, held it at 3200 K for 4.5 ps, cooled it to 1400 K in 9 ps and then to 100 K, and relaxed it. r²SCAN at 500 eV (PAW, Γ point, dipole correction) then relaxed it for up to 12 steps, towards 0.12 eV/Å. Atoms tagged 0 stayed where the potentials put them, and those tagged 2 moved as one body. The undoped stacks' and crystalline oxides' values were calculated beforehand in the DFT code, with the same PAW files. A threshold shift is the vacuum step of a blank, which is the same stack with a layer of HfO₂, less this stack's.", "check_against_measurements": "This method missed its check: for six elements, differences between mean shifts were 0.32 V off, where 0.25 was allowed and predicting no change gives 0.44. That supports a large change's direction, and not its size. The other quantities are unchecked. No measured shift was compared for Be. No measured shift was compared for Ge.", "limits": "There is no silicon channel, gate metal or fixed charge, and the layer was put at the interface by hand. The potentials have no explicit long-range electrostatics. PET-MAD's energies favour large dipoles more than r²SCAN's do, so it probably exaggerates differences between layers. The slab's free faces can set its gap. The melt's height is fixed by an assumed volume for each oxide, which the added thickness mostly repeats.", "note": "This is one small glass. Its step scatters from glass to glass by 0.6 to 1.2 V, depending on the layer, so only the mean of many is a prediction. A state's shares are as the DFT code divides it among the atoms, and another division would give other shares.", "zero_of_the_shifts": "The blank only adds HfO₂ to HfO₂, which should shift nothing, yet its vacuum step lies 0.26 ± 0.05 V from that of the stack with no layer, for an unknown cause. So the zero of these shifts is unsure by about that much, and those from the blank were mostly more negative than the measured ones. This layer's mean shift is negative from the blank and positive from the stack with no layer, so the calculation doesn't show which way it moves a threshold.", "threshold_shift_of_all_cells_V": {"mean": -0.013, "standard_error": 0.083, "cells": 125, "mean_from_the_stack_with_no_layer": 0.26}, "r2SCAN": {"vacuum_step_hafnia_less_silica_eV": -1.433, "slab_gap_eV": 3.814, "highest_filled_state_shares": {"Si": 0.03, "O": 0.94, "Hf": 0.01, "Ge": 0.0, "Be": 0.01}, "lowest_empty_state_shares": {"Si": 0.01, "O": 0.58, "Hf": 0.21, "Ge": 0.19, "Be": 0.0}, "threshold_shift_V": 0.166, "largest_force_left_eV_per_angstrom": 0.114, "dopants": {"Be": {"effective_coordination_number": 2.86, "oxygen_bond_angstrom": 1.551, "share_of_its_oxygens_on_Si": 0.5, "share_of_its_oxygens_on_Hf": 0.67}, "Ge": {"effective_coordination_number": 4.1, "oxygen_bond_angstrom": 1.767, "share_of_its_oxygens_on_Si": 0.2, "share_of_its_oxygens_on_Hf": 0.55}}, "Si_O_Si_bridges": 43, "oxygens_on_one_Si": 10, "O_O_bonds": 0}, "structure_from_the_learned_potentials": {"cell_angstrom": [10.5, 10.5, 29.0], "elements": "Si O Si O O O O O O Si O O Si O O O Si O O O Si O O O Si O O O O O Si O Si Si Si Si Si Si O O O O O Si Si O O O Si O O Si O Si Si O O Si O Si O O O O Si O O O O O Si O O O O Hf O O O O Hf O O Hf O Hf Hf O O O O O Hf O Hf O Hf O Hf Hf Hf O Hf O Hf O Hf O Hf O O Hf O O Hf O Hf O O O O O O Hf Hf Hf Hf O O O O Hf O O O O O O O O O Hf O O O Ge Be O Ge O O Ge O O O O O O O O Be Ge Ge O Ge O", "tags": "1101011001111011100000001111101011110001110010010010100110011011100100011222211212221212111121121112121222112221121122111211122112222222111122121111111111111111111111", "positions_angstrom": [[10.163, 3.233, 14.011], [7.529, 4.42, 11.933], [9.562, 9.841, 6.663], [0.39, 5.63, 10.721], [8.583, 8.67, 6.055], [10.492, 3.468, 12.423], [0.791, 10.38, 13.241], [3.155, 3.699, 8.218], [9.185, 4.072, 5.958], [3.509, 5.451, 11.678], [2.034, 10.032, 10.558], [0.603, 8.198, 11.854], [7.895, 7.872, 9.804], [2.905, 9.26, 7.951], [4.25, 8.649, 10.087], [5.848, 3.523, 10.006], [2.714, 8.918, 9.536], [1.441, 1.63, 7.654], [7.373, 2.01, 6.138], [2.531, 6.176, 7.668], [7.741, 3.559, 6.589], [5.068, 5.57, 7.948], [2.299, 7.861, 5.727], [6.284, 1.317, 8.409], [1.516, 9.555, 12.047], [1.186, 3.151, 9.972], [9.517, 7.843, 9.846], [4.902, 4.79, 12.123], [7.138, 0.307, 12.888], [8.574, 0.166, 7.68], [6.706, 9.365, 13.499], [7.752, 3.458, 8.245], [5.458, 9.282, 10.943], [6.909, 2.536, 9.281], [6.046, 3.855, 11.592], [6.568, 1.195, 11.678], [7.122, 0.737, 7.153], [2.515, 6.272, 6.05], [0.587, 4.054, 7.673], [2.841, 9.204, 12.944], [5.336, 0.396, 10.976], [3.531, 5.618, 10.055], [2.121, 0.061, 5.75], [1.067, 1.28, 6.085], [7.708, 6.02, 12.077], [4.037, 5.784, 5.573], [10.129, 0.573, 5.75], [1.685, 7.668, 9.628], [3.575, 5.255, 8.502], [0.416, 9.106, 7.175], [6.649, 6.573, 13.128], [7.108, 8.424, 6.754], [5.655, 1.68, 14.765], [5.492, 5.781, 6.387], [1.964, 9.177, 6.624], [7.025, 9.053, 10.523], [5.484, 8.789, 12.529], [1.657, 3.068, 8.39], [7.347, 8.009, 8.313], [0.926, 4.152, 11.258], [7.43, 6.528, 10.564], [6.373, 9.893, 6.594], [3.343, 6.78, 12.484], [2.336, 4.381, 12.004], [0.396, 7.259, 10.536], [0.985, 2.749, 5.376], [1.237, 5.369, 5.502], [7.619, 1.747, 10.546], [6.233, 7.219, 6.121], [6.572, 4.59, 6.061], [0.334, 4.105, 6.073], [8.182, 8.798, 13.718], [9.353, 1.09, 18.622], [2.371, 8.219, 21.804], [0.608, 3.286, 23.619], [4.12, 7.105, 22.091], [5.866, 5.699, 21.605], [9.196, 3.166, 17.17], [3.365, 8.032, 15.01], [7.624, 0.479, 23.556], [0.736, 8.005, 17.956], [4.116, 3.29, 23.617], [0.615, 0.477, 23.562], [4.114, 1.854, 22.092], [8.05, 6.647, 15.288], [0.62, 7.103, 22.097], [9.234, 6.061, 19.374], [7.612, 3.288, 23.615], [7.504, 6.906, 20.078], [9.325, 8.189, 18.671], [0.79, 6.73, 19.826], [3.308, 0.528, 15.262], [9.362, 4.438, 23.192], [0.836, 9.54, 19.384], [5.879, 5.928, 19.306], [2.358, 0.442, 21.607], [9.272, 9.894, 19.719], [3.619, 3.877, 15.231], [2.569, 2.314, 15.893], [2.362, 4.437, 23.192], [2.336, 0.413, 19.403], [5.864, 2.97, 21.797], [1.692, 9.303, 14.772], [4.113, 5.729, 23.558], [0.61, 1.852, 22.09], [4.126, 8.538, 23.619], [8.782, 5.115, 16.443], [10.137, 6.16, 17.421], [5.865, 4.439, 23.186], [7.62, 8.538, 23.617], [5.871, 8.222, 21.796], [4.234, 7.188, 16.631], [9.888, 4.216, 19.52], [9.363, 5.698, 21.611], [2.548, 5.655, 19.423], [6.847, 3.894, 15.695], [9.373, 9.69, 23.188], [9.374, 8.22, 21.804], [7.593, 5.324, 18.152], [4.085, 1.62, 19.83], [0.198, 7.901, 14.775], [0.625, 8.535, 23.624], [5.358, 6.028, 15.355], [5.521, 9.5, 18.981], [0.388, 2.91, 18.524], [7.615, 1.854, 22.086], [5.873, 9.687, 23.187], [4.152, 6.784, 19.987], [7.34, 9.973, 19.59], [5.868, 0.446, 21.605], [7.611, 5.731, 23.564], [7.62, 7.105, 22.092], [4.117, 0.479, 23.561], [2.361, 2.966, 21.807], [9.369, 0.445, 21.601], [2.356, 5.694, 21.609], [3.676, 9.48, 19.549], [7.549, 1.153, 16.413], [6.81, 2.394, 19.023], [2.538, 6.96, 17.765], [0.614, 5.727, 23.569], [2.372, 9.688, 23.193], [0.864, 1.757, 20.056], [9.362, 2.972, 21.799], [5.956, 2.482, 12.42], [9.193, 7.438, 14.093], [3.658, 7.948, 13.332], [9.185, 6.44, 12.647], [5.059, 4.315, 16.113], [0.916, 2.546, 14.86], [4.708, 4.249, 19.709], [5.051, 0.279, 15.627], [5.917, 9.407, 14.943], [9.81, 4.591, 14.812], [8.751, 2.329, 14.098], [5.621, 7.759, 18.004], [1.933, 1.564, 17.663], [1.354, 9.385, 16.719], [5.118, 10.476, 17.333], [1.939, 4.136, 18.334], [6.637, 6.377, 14.585], [5.027, 2.75, 18.903], [7.296, 2.252, 15.033], [4.681, 2.748, 17.171], [8.059, 1.969, 17.856], [4.659, 5.375, 17.538]]}, "structure_after_r2SCAN": {"cell_angstrom": [10.5, 10.5, 29.0], "elements": "Si O Si O O O O O O Si O O Si O O O Si O O O Si O O O Si O O O O O Si O Si Si Si Si Si Si O O O O O Si Si O O O Si O O Si O Si Si O O Si O Si O O O O Si O O O O O Si O O O O Hf O O O O Hf O O Hf O Hf Hf O O O O O Hf O Hf O Hf O Hf Hf Hf O Hf O Hf O Hf O Hf O O Hf O O Hf O Hf O O O O O O Hf Hf Hf Hf O O O O Hf O O O O O O O O O Hf O O O Ge Be O Ge O O Ge O O O O O O O O Be Ge Ge O Ge O", "tags": "1101011001111011100000001111101011110001110010010010100110011011100100011222211212221212111121121112121222112221121122111211122112222222111122121111111111111111111111", "positions_angstrom": [[10.27, 3.42, 14.018], [7.488, 4.337, 11.933], [9.562, 9.841, 6.663], [0.412, 5.656, 10.658], [8.583, 8.67, 6.055], [10.491, 3.585, 12.407], [0.83, 10.418, 13.181], [3.155, 3.699, 8.218], [9.185, 4.072, 5.958], [3.517, 5.515, 11.672], [2.028, 10.065, 10.485], [0.609, 8.238, 11.806], [7.868, 7.809, 9.804], [2.905, 9.26, 7.951], [4.221, 8.591, 10.108], [5.81, 3.544, 9.969], [2.71, 8.912, 9.519], [1.441, 1.63, 7.654], [7.373, 2.01, 6.138], [2.531, 6.176, 7.668], [7.741, 3.559, 6.589], [5.068, 5.57, 7.948], [2.299, 7.861, 5.727], [6.284, 1.317, 8.409], [1.537, 9.595, 11.976], [1.203, 3.17, 9.974], [9.485, 7.831, 9.845], [4.908, 4.843, 12.101], [7.094, 0.321, 12.848], [8.574, 0.166, 7.68], [6.753, 9.377, 13.473], [7.752, 3.458, 8.245], [5.426, 9.221, 10.966], [6.884, 2.551, 9.274], [5.983, 3.832, 11.57], [6.478, 1.191, 11.656], [7.122, 0.737, 7.153], [2.515, 6.272, 6.05], [0.587, 4.054, 7.673], [2.886, 9.261, 12.841], [5.298, 0.326, 10.947], [3.519, 5.647, 10.046], [2.121, 0.061, 5.75], [1.067, 1.28, 6.085], [7.717, 5.934, 12.052], [4.037, 5.784, 5.573], [10.129, 0.573, 5.75], [1.661, 7.685, 9.584], [3.575, 5.255, 8.502], [0.416, 9.106, 7.175], [6.73, 6.51, 13.157], [7.108, 8.424, 6.754], [6.001, 1.858, 14.853], [5.492, 5.781, 6.387], [1.964, 9.177, 6.624], [6.984, 8.947, 10.572], [5.46, 8.764, 12.588], [1.657, 3.068, 8.39], [7.347, 8.009, 8.313], [0.947, 4.205, 11.234], [7.431, 6.437, 10.532], [6.373, 9.893, 6.594], [3.38, 6.842, 12.482], [2.342, 4.45, 12.007], [0.384, 7.28, 10.501], [0.985, 2.749, 5.376], [1.237, 5.369, 5.502], [7.553, 1.762, 10.558], [6.233, 7.219, 6.121], [6.572, 4.59, 6.061], [0.334, 4.105, 6.073], [8.24, 8.804, 13.536], [9.821, 1.515, 18.75], [2.799, 8.718, 21.897], [1.036, 3.784, 23.712], [4.548, 7.604, 22.183], [6.294, 6.197, 21.698], [9.551, 3.562, 17.266], [3.487, 8.169, 14.969], [8.052, 0.977, 23.649], [1.062, 8.479, 17.999], [4.544, 3.788, 23.71], [1.042, 0.975, 23.654], [4.542, 2.353, 22.185], [8.203, 6.792, 15.258], [1.048, 7.601, 22.19], [9.623, 6.489, 19.451], [8.04, 3.787, 23.708], [7.91, 7.373, 20.156], [9.709, 8.627, 18.8], [1.173, 7.19, 19.909], [3.571, 0.688, 15.179], [9.79, 4.937, 23.285], [1.26, 10.054, 19.351], [6.292, 6.418, 19.366], [2.786, 0.941, 21.7], [9.659, 10.326, 19.826], [3.862, 3.925, 15.559], [2.685, 2.384, 15.758], [2.79, 4.936, 23.285], [2.779, 0.919, 19.515], [6.292, 3.468, 21.89], [1.713, 9.284, 14.652], [4.54, 6.228, 23.651], [1.038, 2.35, 22.183], [4.554, 9.036, 23.712], [9.134, 5.476, 16.512], [10.476, 6.588, 17.467], [6.293, 4.938, 23.279], [8.047, 9.037, 23.71], [6.298, 8.721, 21.888], [4.538, 7.561, 16.6], [10.157, 4.621, 19.58], [9.791, 6.197, 21.704], [2.975, 6.22, 19.493], [7.095, 4.258, 15.707], [9.801, 10.189, 23.281], [9.801, 8.718, 21.896], [7.941, 5.749, 18.204], [4.492, 2.162, 19.966], [0.286, 7.891, 14.618], [1.053, 9.034, 23.717], [5.513, 6.2, 15.447], [5.921, 9.837, 18.957], [0.793, 3.386, 18.63], [8.043, 2.353, 22.179], [6.301, 10.186, 23.28], [4.604, 7.332, 20.078], [7.732, 10.427, 19.545], [6.295, 0.944, 21.698], [8.039, 6.229, 23.657], [8.048, 7.604, 22.184], [4.544, 0.977, 23.653], [2.789, 3.465, 21.9], [9.796, 0.944, 21.693], [2.784, 6.192, 21.702], [4.146, 10.021, 19.67], [7.838, 1.55, 16.697], [7.381, 2.8, 19.402], [2.903, 7.549, 17.849], [1.042, 6.226, 23.662], [2.799, 10.186, 23.285], [1.31, 2.262, 20.148], [9.79, 3.471, 21.892], [5.759, 2.447, 12.343], [9.266, 7.46, 13.943], [3.789, 8.055, 13.259], [9.214, 6.384, 12.56], [5.276, 4.589, 16.371], [1.043, 2.683, 14.762], [5.253, 4.752, 19.851], [5.282, 0.465, 15.592], [6.058, 9.489, 14.973], [10.031, 4.796, 14.842], [8.881, 2.523, 14.198], [5.994, 8.109, 17.965], [2.283, 1.99, 17.673], [1.341, 9.721, 16.53], [5.329, 10.717, 17.303], [2.31, 4.623, 18.626], [6.812, 6.315, 14.621], [5.624, 3.219, 19.18], [7.534, 2.569, 15.277], [5.473, 3.15, 17.453], [8.476, 2.381, 18.073], [4.773, 5.802, 17.676]]}, "run_times": ["melt and quench of 2 cells with the learned potential PET-MAD, 64 runs (166 atoms): 2,776 to 7,722 s each on 4 vCPUs (AMD EPYC, Intel Xeon).", "r²SCAN relaxation, 128 runs (166 atoms): 108 to 814 s each on 16 vCPUs (AMD EPYC, Intel Xeon).", "HSE06 single point, 4 runs (166 atoms): 473 to 689 s each on 16 vCPUs (AMD EPYC)."]}